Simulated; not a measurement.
{"formula": "MoSeS", "space_group": "P-3m1", "property": "point defect", "of": {"defect": "N on S's site"}, "method": {"name": "r²SCAN+rVV10 supercell at one k-point, searched from several starting structures in PBEsol, corrected for its size, and set against HSE06's band edges", "program": "VASP 6.6.1, with our DFT code for the band edges and the permittivity, and pydefect 0.10.1 for the correction", "known_error": "Twenty-four acceptors' levels were 0.26 eV from measured ones on average, and mostly too deep; formation energies were 0.5 eV off for Schottky and Frenkel pairs, nearly all in halides, and a like calculation of neutral oxygen vacancies was 0.8 eV off."}, "notes": ["Charges from +1 to −1 were calculated, in a supercell of 54 atoms whose images lie 9.7 Å apart. There, at one mean-value k-point, away from Γ, VASP relaxed eight defect structures with PBEsol, and then, with r²SCAN+rVV10, the best at each charge that the defect held. A relaxation stops, often at its first step in the second functional, once it is predicted to gain under 4 meV more in the first or 8 meV in the second, and that gain is counted. One that runs out of steps may have up to 50 meV left. The size correction (after Kumagai and Oba) uses a static permittivity of 6.1 to 15.8 by axis.", "N₂ is taken as no richer than at 1000 K and 1 bar, and all else is at 0 K."], "caution": "Some of these results are doubtful; see the notes after them.", "values": {"host_band_gap_eV": 1.29, "stable_charges": [0, -1], "transition_levels": [{"charges": "0/-1", "above_valence_band_eV": 0.29, "below_conduction_band_eV": 1.01, "kind": "probably a shallow acceptor"}], "formation_energy_with_fermi_level_at_valence_band_top_eV": {"0": 1.58, "-1": 1.86}, "formation_energy_with_fermi_level_in_mid_gap_eV": 1.22, "growth_for_these_energies": {"favours_the_defect": "most", "chemical_potentials_from_elements_at_0_K_eV": {"N": -1.03, "S": -1.38}, "in_equilibrium_with": ["the phases into which the crystal would decompose, in its place", "N₂ gas at 1000 K and 1 bar", "solid MoS₂ from the Materials Project", "solid Mo₅N₆ (structure by analogy)"]}, "unpaired_electrons": {"0": 1, "-1": 0}}, "structure": {"cell": {"a": 3.241, "c": 12.871}, "sites": [["Mo", "2c", 0, 0, 0.2375], ["Se", "2d", "1/3", "2/3", 0.3688], ["S", "2d", "1/3", "2/3", 0.1193]], "relaxed_in": "r²SCAN+rVV10", "starting_structure": "a calculated one from the Materials Project"}, "ground_state": {"method": "r²SCAN+rVV10", "program": "our DFT code", "energy_above_hull_meV_per_atom": 16, "magnetic_order": "none"}, "notes_on_the_results": {"notes": ["Aligned by the mean electrostatic potential, HSE06's valence-band top lies 0.25 eV below r²SCAN+rVV10's, and its conduction-band bottom 0.19 eV above r²SCAN+rVV10's, whose gap is 0.86 eV with the supercell's settings. Unless it is said below, a deep level stays put while those edges move, so its depth changes by that edge's shift.", "At a charge of 0 the hole has a wide orbital made of the band's own states, so that hole's energy is counted from the valence-band top, and moves with it from r²SCAN to HSE06.", "At a charge of −1, it has 3 Mo at 2.01 Å, where S had 3 Mo at 2.41 Å, and lies 0.5 Å off the site. At a charge of 0, with one unpaired electron and 55% of the atoms' spin on three Mo and one N, it has 3 Mo at 1.98 to 2.02 Å, where S had 3 Mo at 2.41 Å, and lies 0.5 Å off the site.", "These energies put the crystal 16 meV per atom above its competing phases of other formulas, which is within the functional's error, so it is taken as level with them, which narrows the chemical potentials' range or fixes them.", "The following capture's numbers are only for information, and aren't settled, since a carrier has a wide orbital, which so small a cell confines. At a charge of 0 the defect can capture an electron from the conduction-band bottom, which frees 1.01 eV. The atoms then move, by 1.4 amu^½ Å in mass-weighted distance, and give 0.05 eV to phonons, so the emission peaks at 0.96 eV. They relax too little within the cell for the phonons' energy to be told from noise, but by a classical estimate the band is 0.12 eV wide at half its height at 300 K. As it came, that energy is 47 meV, for a Huang–Rhys factor of 1.0, which is only for information. The two states' parabolas cross 4.9 eV up, which is the classical barrier to capture without light. Any error in HSE06's gap passes into these energies.", "These further numbers aren't settled. At a charge of 0 the search for a trapped hole found one that is bound by 0.41 eV, but only 13% of it lies on its leading atom. The distortion that traps the hole costs 0.06 eV, so that its light would peak at 0.82 eV.", "The level (0/−1) is probably shallow, since nearly all of its depth is the correction for the cell's size. Only the nearest neighbours are listed, so longer bonds may be left out.", "The remaining notes are on the crystal's structure and ground state.", "At its size, the gap in r²SCAN+rVV10 is typically 20 to 40% too narrow, by our tests, and can be under half the real one."]}, "run_times": {"this_property": ["Our DFT code, r²SCAN single point, 2 runs (6 atoms): 4 s (98 k-points) and 16 s (432 k-points) on 4 vCPUs.", "Our DFT code, r²SCAN single point with band energies, 4 runs (6 atoms, 225 k-points): from 3 s (bands at 21 k-points) to 8 s (bands at 31 k-points) on 4 vCPUs, summing to 25 s.", "Our DFT code, HSE06 single point with band energies (6 atoms, 225 k-points, bands at 3 k-points): 1.7 min on 16 vCPUs (Intel Xeon).", "Our DFT code, HSE06 single point (6 atoms, 225 k-points): 18 s on 16 vCPUs (AMD EPYC).", "Our DFT code, r²SCAN DFPT Γ-point phonons, permittivity and Born charges with their ground state (6 atoms, 225 k-points, further k-points of its own for the field's response): 49 s on 4 vCPUs (Intel Xeon 6975P-C).", "pydefect, finite-size charge corrections, 14 runs: 3 to 5 s each on 4 vCPUs (AMD EPYC), summing to 54 s.", "Its runs, timed or not, include those on the perfect crystal, and any on an element, but not those behind its hull of competing phases."]}}